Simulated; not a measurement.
{"material": "amorphous Hf₇₆Zr₁₄Ti₁₀ oxide", "family": "amorphous high-κ oxides", "design": {"base": "Hf", "second": "Ti", "second_percent": 10, "third": "Zr", "third_percent": 14, "fourth": null, "fourth_percent": 0, "nitrogen": 0}, "nominal_atomic_percent": {"Hf": 25.33, "O": 66.67, "Ti": 3.33, "Zr": 4.67}, "method": "One cell of this glass, which learned potentials quenched from the melt and DFT then relaxed. One cell's values scatter about the glass's. Springs kept the hot anions from pairing. So fast a quench leaves more disorder than a real glass has, and the composition may really crystallise or unmix. VASP then calculated the cells in r²SCAN+rVV10 at one k-point, without spin. A cell counts as relaxed if no force is over 0.15 eV/Å. A learned potential proposes how the ions follow a strain or a field, and directions in which it slides are pinned. That can leave one cell's modulus a fifth too high. The moduli are Voigt's averages, an upper bound. Neighbours are counted within 1.32 times the cation's usual distance to its three nearest anions, and their means are over the cations. The mean bond length averages each kind of bond's median. The formation energy is from the elements' crystals and molecules, whose runs had their own cutoff and k-meshes, with no correction. The electrons' responses are plain r²SCAN's. The spectrum is of independent electrons on a finer mesh, with the empty bands raised by HSE06's shift. Tauc's line is fitted where α is 30,000 to 200,000 per cm, and no gap is given where it ends well below the cells' lowest transitions. The index is at 633 nm, from ε∞ in a finite field, with that spectrum's dispersion.", "check_against_measurements": {"summary": "Against measurements on dense films and bulk glasses of oxides and oxynitrides, this method's mean error, and its root-mean-square error in a change, were: density 1% low and 5% (45 cases); Young's modulus 18% low and 21% (29 cases); index 1% high and 3% (34 cases); dielectric constant κ 3% low and 37% (76 cases); Tauc gap 13% low and 23% (31 cases, and 1 with no value). Over amorphous materials of all sorts, they were 1% high and 2% for 50 bond lengths, and 1% high and 13% for 53 coordination numbers. No formation energy or thermal conductivity was compared.", "properties": {"density": {"bar": "met", "least_change_taken_as_resolved": "12%"}, "Young's modulus": {"bar": "missed, with an error in a change of 21% (23% among films), against a bar of 11% and 64% for predicting no change", "least_change_taken_as_resolved": "26%"}, "refractive index": {"bar": "missed, with an error in a change of 4.1% among films, against a bar of 3.5% and 19% for predicting no change", "least_change_taken_as_resolved": "7%"}, "dielectric constant κ": {"bar": "missed, with an error in a change of 37% (45% among films), against a bar of 15% and 90% for predicting no change", "least_change_taken_as_resolved": "57%"}, "Tauc gap": {"bar": "missed, with an error in a change of 23%, against a bar of 9% and 39% for predicting no change", "least_change_taken_as_resolved": "26%"}, "mean bond length": {"bar": "missed, with an error in a change of 2.7% among films, against a bar of 2% and 22% for predicting no change", "least_change_taken_as_resolved": "4%"}, "mean coordination number": {"bar": "missed, with an error in a change of 13% (15% among films), against a bar of 10% and 69% for predicting no change", "least_change_taken_as_resolved": "17%"}}}, "atoms_in_the_cell": {"Hf": 25, "O": 66, "Ti": 4, "Zr": 4}, "density_g_per_cm3": 8.307, "youngs_modulus_gpa": 140.83, "mean_coordination": 6.273, "mean_bond_length_angstrom": 2.095, "formation_energy_ev_per_atom": -3.662, "static_dielectric_constant": 21.254, "refractive_index": 2.134, "tauc_gap_ev": 4.445, "bulk_modulus_gpa": 123.32, "shear_modulus_gpa": 53.766, "electronic_dielectric_constant": 4.405, "hse06_gap_between_levels_at_gamma_ev": 4.618, "failures": [], "structure_from_the_learned_potential": {"cubic_cell_side_angstrom": 10.7, "positions_angstrom": {"Hf": [[8.055, 6.622, 1.76], [2.417, 5.652, 6.82], [7.113, 1.99, 4.771], [10.317, 6.22, 4.355], [8.064, 4.176, 6.981], [5.117, 4.997, 9.219], [4.56, 0.301, 6.39], [8.653, 1.1, 1.588], [0.207, 8.343, 1.281], [6.306, 3.586, 1.345], [8.985, 9.312, 4.11], [0.139, 3.24, 5.398], [5.702, 7.607, 6.658], [10.477, 1.729, 9.089], [0.969, 0.471, 3.071], [1.49, 5.13, 10.071], [2.516, 8.435, 4.661], [1.317, 8.655, 8.589], [2.7, 0.171, 10.348], [8.633, 9.39, 9.677], [2.663, 2.648, 7.601], [4.041, 0.924, 2.985], [8.644, 4.295, 9.973], [5.113, 8.76, 9.708], [5.709, 8.672, 3.689]], "O": [[8.338, 5.629, 3.65], [3.983, 4.444, 7.698], [6.566, 3.933, 5.615], [10.072, 8.101, 8.798], [4.371, 7.913, 0.616], [1.664, 6.676, 8.42], [1.341, 6.859, 0.47], [4.458, 2.755, 2.008], [1.446, 6.618, 5.154], [4.451, 9.191, 5.361], [7.055, 5.28, 0.164], [5.976, 6.752, 4.766], [6.145, 5.518, 2.361], [9.425, 0.494, 10.487], [1.68, 9.011, 6.623], [4.483, 1.684, 8.02], [0.379, 9.603, 4.46], [0.467, 2.121, 7.157], [9.437, 7.716, 5.437], [9.877, 5.096, 6.083], [6.845, 4.034, 8.594], [9.064, 7.992, 0.487], [9.605, 5.395, 1.019], [8.06, 0.582, 3.532], [2.047, 3.832, 5.889], [1.921, 1.728, 9.393], [7.346, 6.177, 6.875], [10.012, 10.101, 2.238], [7.023, 9.161, 5.313], [6.569, 1.025, 6.505], [5.499, 9.541, 7.626], [3.448, 5.315, 10.514], [8.893, 2.79, 8.504], [0.159, 10.515, 8.257], [8.814, 2.74, 5.653], [1.722, 8.15, 2.653], [2.616, 0.891, 6.504], [1.581, 4.221, 8.34], [8.508, 3.179, 1.204], [9.29, 5.46, 8.576], [5.227, 3.225, 10.291], [5.365, 6.981, 8.663], [1.522, 4.085, 1.219], [9.855, 7.483, 2.867], [10.485, 1.942, 2.05], [0.231, 1.405, 4.673], [3.156, 9.323, 9.07], [5.002, 1.405, 4.7], [7.616, 0.294, 8.68], [2.297, 2.303, 3.435], [2.475, 0.523, 1.562], [1.103, 9.553, 10.577], [0.041, 4.308, 3.546], [4.734, 0.165, 10.292], [7.826, 8.545, 7.868], [6.881, 9.086, 10.455], [6.791, 3.203, 3.248], [3.299, 5.245, 2.966], [10.574, 3.491, 10.308], [3.977, 7.729, 3.373], [3.821, 6.952, 6.371], [2.685, 10.437, 4.011], [7.509, 8.312, 2.829], [6.844, 1.546, 0.676], [5.316, 10.237, 2.584], [9.145, 10.417, 6.042]], "Ti": [[2.878, 3.641, 2.41], [6.635, 5.174, 4.119], [7.554, 10.208, 6.932], [10.394, 3.795, 1.709]], "Zr": [[3.134, 6.873, 1.697], [9.119, 7.051, 7.332], [6.004, 1.471, 9.468], [0.611, 0.074, 6.266]]}}, "structure_relaxed_by_dft": {"cubic_cell_side_angstrom": 10.668, "positions_angstrom": {"Hf": [[8.107, 6.639, 1.77], [2.407, 5.63, 6.811], [7.036, 2.01, 4.758], [10.276, 6.203, 4.377], [8.001, 4.119, 6.99], [5.097, 4.995, 9.226], [4.518, 0.289, 6.373], [8.659, 1.131, 1.591], [0.258, 8.377, 1.294], [6.208, 3.565, 1.309], [8.964, 9.307, 4.123], [0.115, 3.21, 5.416], [5.67, 7.578, 6.648], [10.458, 1.658, 9.086], [0.995, 0.464, 3.08], [1.455, 5.148, 10.058], [2.542, 8.379, 4.675], [1.327, 8.638, 8.594], [2.805, 0.195, 10.321], [8.633, 9.324, 9.637], [2.634, 2.649, 7.579], [4.033, 0.905, 2.984], [8.593, 4.143, 9.993], [5.145, 8.819, 9.656], [5.717, 8.658, 3.671]], "O": [[8.321, 5.6, 3.665], [3.951, 4.454, 7.681], [6.535, 3.943, 5.589], [10.053, 7.995, 8.792], [4.254, 8.058, 0.579], [1.643, 6.65, 8.394], [1.344, 6.887, 0.456], [4.409, 2.69, 1.972], [1.439, 6.59, 5.138], [4.467, 9.149, 5.336], [6.915, 5.136, 0.012], [5.992, 6.748, 4.755], [6.227, 5.585, 2.276], [9.409, 0.447, 10.487], [1.682, 8.97, 6.617], [4.443, 1.707, 7.939], [0.394, 9.552, 4.462], [0.445, 2.1, 7.156], [9.371, 7.689, 5.434], [9.844, 5.082, 6.121], [6.687, 3.744, 8.505], [9.106, 7.979, 0.507], [9.578, 5.361, 0.94], [8.013, 0.641, 3.501], [2.016, 3.816, 5.882], [1.916, 1.678, 9.352], [7.276, 6.121, 6.928], [9.98, 10.086, 2.274], [7.009, 9.189, 5.278], [6.548, 1.072, 6.551], [5.506, 9.512, 7.582], [3.429, 5.378, 10.47], [8.85, 2.705, 8.5], [0.094, 10.421, 8.231], [8.761, 2.739, 5.641], [1.746, 8.144, 2.662], [2.583, 0.882, 6.485], [1.553, 4.203, 8.348], [8.494, 3.232, 1.424], [9.115, 5.355, 8.587], [5.045, 3.222, 10.27], [5.314, 6.992, 8.645], [1.516, 4.131, 1.233], [9.874, 7.408, 2.839], [10.498, 1.927, 2.027], [0.223, 1.396, 4.659], [3.17, 9.352, 8.985], [4.988, 1.38, 4.708], [7.61, 0.241, 8.67], [2.306, 2.288, 3.456], [2.491, 0.506, 1.574], [1.148, 9.564, 10.532], [0.041, 4.29, 3.569], [4.828, 0.238, 10.163], [7.829, 8.511, 7.821], [6.913, 8.948, 10.467], [6.6, 3.221, 3.251], [3.387, 5.21, 2.929], [10.518, 3.385, 10.325], [4.002, 7.703, 3.344], [3.784, 6.955, 6.311], [2.698, 10.395, 4.034], [7.542, 8.302, 2.841], [6.961, 1.751, 0.465], [5.355, 10.235, 2.553], [9.116, 10.422, 6.002]], "Ti": [[2.864, 3.624, 2.405], [6.599, 5.169, 4.072], [7.54, 10.187, 6.915], [10.354, 3.788, 1.755]], "Zr": [[3.154, 6.879, 1.663], [9.088, 6.968, 7.336], [6.07, 1.665, 9.23], [0.611, 0.052, 6.251]]}}, "run_times": ["melt and quench on the learned potential PET-MAD-S 1.6 (with VASP's single points, to correct its pressure), 6 runs (99 to 102 atoms): 6,685 to 9,711 s each on 4 vCPUs (AMD EPYC).", "r²SCAN+rVV10 relaxation in VASP, 6 runs (99 to 102 atoms): 417 to 1,578 s each on 16 vCPUs (AMD EPYC, Intel Xeon).", "r²SCAN response to a field in VASP, 4 runs (99 to 102 atoms): 1,077 to 2,915 s each on 16 vCPUs (AMD EPYC, Intel Xeon).", "r²SCAN+rVV10 force constants in VASP, 4 runs (99 to 102 atoms): 681 to 1,121 s each on 16 vCPUs (AMD EPYC).", "r²SCAN+rVV10 elastic constants in VASP, 6 runs (99 to 102 atoms): 1,044 to 5,037 s each on 16 vCPUs (AMD EPYC, Intel Xeon).", "HSE06 levels in VASP, 4 runs (99 to 102 atoms): 288 to 396 s each on 16 vCPUs (AMD EPYC).", "r²SCAN optical spectrum in VASP, 4 runs (99 to 102 atoms): 724 to 1,139 s each on 16 vCPUs (AMD EPYC)."]}